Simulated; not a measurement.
{"formula": "GaAs", "space_group": "P6_3mc", "property": "piezoelectric response", "method": {"name": "r²SCAN, from the Berry phases and stresses of strained cells, the Born charges and the vibrations at Γ, at 0 K", "program": "dft", "known_error": "In our tests of r²SCAN on three crystals like wurtzite, d₃₃ was 2 to 20% from the measured one, and a soft crystal's coefficients, or those whose electrons' and atoms' parts largely cancel, can be much further off."}, "notes": ["The coefficients are the independent ones of one domain, in Voigt's notation, with x along a and y in the plane of a and b. e is for a held strain, and d for a free crystal."], "caution": "Some of these results are doubtful; see the notes after them.", "structure": {"cell": {"a": 3.994, "c": 6.587}, "sites": [["Ga", "2b", "1/3", "2/3", 0], ["As", "2b", "1/3", "2/3", 0.3739]], "relaxed_in": "r²SCAN", "starting_structure": "a calculated one from the Open Quantum Materials Database"}, "values": {"largest_longitudinal_e_C_per_m2": 0.31, "largest_longitudinal_d_pC_per_N": 2.2, "largest_shear_d_pC_per_N": 2.7, "size_of_hydrostatic_d_pC_per_N": 0.6, "largest_longitudinal_g_mV_m_per_N": 18.2, "largest_thickness_coupling_k2_percent": 0.5, "largest_shear_thickness_coupling_k2_percent": 0.3, "largest_clamped_film_e31f_C_per_m2": 0.16, "largest_harvesting_figure_GPa": 0.2, "e_C_per_m2": {"e15": 0.07, "e31": 0.09, "e33": -0.31}, "d_pC_per_N": {"d15": 1.8, "d31": 0.8, "d33": -2.2}, "elastic_constants_GPa": {"C11": 141, "C12": 45.2, "C13": 28.0, "C33": 165, "C44": 38.5}}, "ground_state": {"method": "r²SCAN", "program": "dft", "energy_above_hull_meV_per_atom": 11, "magnetic_order": "none"}, "notes_on_the_results": {"notes": ["The longitudinal e is largest in size along c, at −0.31 C/m². Of that, −0.93 comes from the electrons with the atoms held, and +0.62 from the atoms' shifts, which follow the vibration at 264 cm⁻¹ (52% Ga and 48% As, by kinetic energy).", "A plate's most nearly longitudinal thickness vibration has a coupling k² of up to 0.5%, with the plate's normal along c. Along it, the static permittivity with the cell held is 13.4, and the stiffness against stretching is 165 GPa. A shear thickness vibration's k² is up to 0.3%, with the normal along any direction 36° from c.", "In a film that its substrate holds in the plane, the transverse coefficient e₃₁,f, which is the charge on its faces for a stretch in the plane, is up to 0.16 C/m² in size, with the film's normal along any direction 64° from c. The harvesting figure e₃₁,f²/ε is up to 0.2 GPa, with the normal along any direction 64° from c, where the film's relative permittivity is 12.8.", "In size, the largest longitudinal d is 2.2 pC/N, along c. The largest voltage coefficient g of a plate with electrodes on its faces, which is d over the free crystal's permittivity, both along its normal, is 18.2 mV m/N, along c. The largest shear coefficient of any cut is 2.7 pC/N in size, with the field along any direction 31° from c, and the shear in a plane that contains the field. The hydrostatic coefficient, which is the polarisation that an equal pressure on all sides gives, is 0.6 pC/N in size. For a field along the polar axis, in whichever sense gives the larger result, the least of the three principal strain coefficients is −0.8 pC/N. That is no further from zero than its error of 0.8 pC/N, so its sign isn't settled.", "The electrons' and the atoms' parts largely cancel, so e and the figures that follow from it are rough.", "The remaining notes are on the crystal's structure and ground state.", "The crystal lies 11 meV per atom above another structure of this formula, a measured one (COD 9008845) in space group F-43m.", "At its size, the gap in r²SCAN is typically 20 to 40% too narrow, by our tests, and can be under half the real one."]}, "run_times": {"this_property": ["r²SCAN DFPT Γ-point phonons, permittivity and Born charges with their ground state (4 atoms, 320 k-points, 3,240-point k-mesh for the field's response in a reduced basis): 5.6 min on 4 vCPUs (AMD EPYC).", "r²SCAN single point with Berry-phase polarisation, 5 runs (4 atoms, 1,008 k-points): 16 to 56 s each on 4 vCPUs (AMD EPYC), summing to 2.7 min.", "Together these used 33 vCPU-minutes."]}}